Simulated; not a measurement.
{"formula": "Y5PdTe4", "space_group": "I4/m", "property": "relaxed structure and formation energy", "method": {"name": "r²SCAN+rVV10", "program": "dft", "known_error": "On compounds with a large volume per atom in our tests, it missed measured formation enthalpies by 0.06 eV per atom and volumes by 1.7% on average. Its competing phases and elements may have used any of our builds. Put on one zero, their energies agreed within 0.13 meV per atom in nine of ten, but about one magnetic run in fifty ended in another state."}, "notes": ["A learned potential took the relaxation's first steps, and DFT finished it. No distortion of lower symmetry was looked for, except any that an order of spins or orbitals brings, so the crystal may be unstable against one.", "The values with spin–orbit coupling rest on a further run, with no atom moved and the spins started along c. All the others leave it out.", "The hull is built from a list of measured and predicted phases of these elements, in the same method. Most of those were relaxed by a learned potential and then loosely by DFT, which in a few left the potential's cell as it was.", "In our tests the cohesive energies of 22 transition metals missed by 0.4 eV per atom on average, and a compound carries its elements' errors in proportion.", "The states at the Fermi level are averaged over about 0.1 eV.", "A label such as Y1 counts that element's sites, in the structure's order.", "Our list of phases has no other structure of this formula, so none was compared."], "caution": "Some of these results are doubtful; see the notes after them.", "structure": {"cell": {"a": 9.617, "c": 6.128}, "sites": [["Y", "2a", 0, 0, 0], ["Y", "8h", 0.2294, 0.4043, 0], ["Pd", "2b", 0, 0, 0.5], ["Te", "8h", 0.0889, 0.6923, 0]], "relaxed_in": "r²SCAN+rVV10", "before_relaxation": {"source": "a calculated one from the Alexandria database", "space_group": "I4/m", "cell": {"a": 9.667, "c": 6.154}, "sites": [["Y", "2a", 0, 0, 0], ["Y", "8h", 0.2266, 0.4023, 0], ["Pd", "2b", 0, 0, 0.5], ["Te", "8h", 0.0886, 0.6922, 0]]}}, "values": {"formation_energy_eV_per_atom": -1.413, "energy_above_hull_meV_per_atom": 30, "cohesive_energy_eV_per_atom": 5.03, "band_gap_eV": 0.0, "states_at_fermi_level_per_eV_per_atom": 0.61, "unenhanced_sommerfeld_coefficient_mJ_per_K2_per_mol_of_atoms": 1.43, "density_g_per_cm3": 6.22, "volume_Å3_per_atom": 28.34, "magnetic_order": "ferromagnetic", "kind_of_order_is_decided_in_this_method": false, "net_moment_μB_per_formula_unit": 0.58, "formation_energy_with_spin_orbit_eV_per_atom": -1.406, "band_gap_with_spin_orbit_eV": 0.0, "states_at_fermi_level_with_spin_orbit_per_eV_per_atom": 0.62, "dimensions_of_bonding": 3, "is_polar": false, "nearest_neighbours_Å": {"Y–Pd": 2.76, "Y–Te": 3.08}, "neighbours": {"Y1": "2 Pd at 3.06 Å and 4 Te at 3.08 Å", "Y2": "1 Pd at 2.76 Å and 5 Te at 3.08 to 3.20 Å", "Pd": "6 Y (4 at 2.76 and 2 at 3.06 Å) [octahedron, uneven bonds]", "Te": "6 Y at 3.08 to 3.20 Å"}, "shortest_distances_of_other_pairs_Å": {"Y–Y": 3.9}, "lowest_mixture_of_other_formulas": [{"formula": "YTe", "space_group": "P6_3/mmc", "share_of_atoms": 0.8, "formation_energy_eV_per_atom": -1.578, "structure_is_by_analogy": true}, {"formula": "YPd", "space_group": "Cmcm", "share_of_atoms": 0.2, "formation_energy_eV_per_atom": -0.905, "structure_is_from": "the Materials Project"}], "energy_above_that_mixture_meV_per_atom": 30}, "notes_on_the_results": {"notes": ["Through its 4 Te, Y1 shares edges with 4 Y, and corners with 12 Y (Y–Te–Y 84 to 170°). Through its 5 Te, Y2 shares edges with 8 Y, and corners with 9 Y (Y–Te–Y 78 to 177°). That count leaves out Pd.", "The formation energy is relative to hcp Y (ferromagnetic in r²SCAN+rVV10, unlike the real metal; the moments lower that metal by about 40 meV per Y atom), fcc Pd (ferromagnetic in r²SCAN+rVV10, unlike the real metal; the moments lower that metal by about 10 meV per Pd atom) and trigonal Te.", "The YTe in the mixture lies 35 meV per atom below a measured form, which is in space group Fm-3m (COD 9008769).", "The magnetic order is undecided, since the lowest states are too close to rank with confidence. DFT often gives a metal weak moments that the real one lacks, so this one's may not be real."]}, "run_times": {"relaxation_and_ground_state": ["The learned potential PET-MAD, first guess at the structure, which DFT may not use (10 atoms): 11 s on 4 vCPUs (Intel Xeon).", "r²SCAN+rVV10 single point, 5 runs (10 atoms): from 9 s (108 k-points, light settings) to 20 s (32 k-points, spin-polarised) on 4 vCPUs (AMD EPYC), summing to 80 s.", "r²SCAN+rVV10 single point, 7 runs: from 10 s (10 atoms, 320 k-points) to 39 s (20 atoms, 54 k-points, spin-polarised, light settings) on 16 vCPUs (AMD EPYC), summing to 2.4 min.", "r²SCAN+rVV10 relaxation (10 atoms, 160 k-points, spin-polarised, 5 steps): 18 s on 16 vCPUs (AMD EPYC).", "r²SCAN+rVV10 single point with band energies (10 atoms, 320 k-points, bands at 112 k-points, spin-polarised): 28 s on 16 vCPUs (AMD EPYC).", "r²SCAN+rVV10 single point with density of states (10 atoms, 81 k-points, 648-point k-mesh for the density of states, spin-polarised): 20 s on 16 vCPUs (AMD EPYC).", "r²SCAN+rVV10+SOC single point with density of states (10 atoms, 81 k-points, 648-point k-mesh for the density of states): 40 s on 16 vCPUs (AMD EPYC).", "Together these used 72 vCPU-minutes."]}}